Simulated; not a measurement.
{"formula": "CsHSeO4", "space_group": "P2_1/c", "property": "elastic stiffness", "method": {"name": "r²SCAN, from the stresses under strains of about 1% with the atoms relaxed, at 0 K", "program": "dft", "known_error": "In our tests of r²SCAN on semiconductors and insulators without moments, the bulk modulus was typically 6% from the measured one (167 crystals), and the shear modulus 4%, mostly too high (57)."}, "notes": ["The constants are the independent ones, in Voigt's notation, with x along a and y in the plane of a and b.", "The first three moduli are a polycrystal's, as Hill's means of Reuss's and Voigt's bounds, and they give the sound speeds and the Debye temperature. The hydrostatic bulk modulus is a single crystal's, in the limit of zero pressure. The minimum conductivity is Cahill's estimate of what vibrations alone would carry in the same solid fully disordered, at high temperature, and isn't the crystal's.", "An elastically stable crystal can still have unstable vibrations.", "The remaining notes are on the crystal's structure and ground state.", "The gap in r²SCAN is typically 20 to 30% too narrow, by our tests."], "structure": {"cell": {"a": 8.008, "b": 8.534, "c": 7.765, "beta": 111.24}, "sites": [["Cs", "4e", 0.2082, 0.1285, 0.2075], ["H", "4e", 0.3915, 0.7065, 0.9656], ["Se", "4e", 0.2548, 0.627, 0.2237], ["O", "4e", 0.1097, 0.734, 0.6396], ["O", "4e", 0.1779, 0.0177, 0.8078], ["O", "4e", 0.3516, 0.5671, 0.0817], ["O", "4e", 0.4358, 0.7097, 0.4003]], "relaxed_in": "r²SCAN", "starting_structure": "a calculated one from the Materials Project"}, "values": {"bulk_modulus_GPa": 16.4, "shear_modulus_GPa": 8.0, "young_modulus_GPa": 20.5, "poisson_ratio": 0.29, "elastically_stable": true, "elastic_constants_GPa": {"C11": 36.2, "C12": 11.2, "C13": 9.7, "C22": 33.8, "C23": 12.3, "C33": 18.7, "C44": 9.9, "C55": 7.9, "C66": 6.3, "C15": 1.6, "C25": -0.8, "C35": -2.2, "C46": -1.9}, "density_g_per_cm3": 3.72, "hydrostatic_bulk_modulus_GPa": 15.5, "bulk_modulus_bounds_GPa": [15.5, 17.2], "shear_modulus_bounds_GPa": [7.4, 8.5], "universal_anisotropy_index": 0.87, "bulk_over_shear_modulus": 2.06, "young_moduli_along_x_y_z_GPa": [29.4, 25.0, 12.6], "linear_compressibilities_along_x_y_z_per_TPa": [12.9, 10.6, 40.9], "longitudinal_sound_speed_km_per_s": 2.69, "transverse_sound_speed_km_per_s": 1.46, "mean_sound_speed_km_per_s": 1.63, "debye_temperature_K": 187, "minimum_lattice_thermal_conductivity_W_per_m_K": 0.46}, "ground_state": {"method": "r²SCAN", "program": "dft", "energy_above_hull_meV_per_atom": 0, "magnetic_order": "none"}, "run_times": {"this_property": ["r²SCAN relaxation in a fixed cell for the elastic constants, 9 runs (28 atoms, 40 k-points): from 20 s (6 steps) to 49 s (8 steps) on 16 vCPUs (AMD EPYC), summing to 5.1 min."]}}